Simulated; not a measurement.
{"formula": "Hg2In2ZrCl6", "space_group": "C2/m", "property": "Bader charges", "method": {"name": "r²SCAN+rVV10, with Bader's analysis of the density", "program": "our DFT code", "known_error": "In our tests on over 100 crystals, our DFT code's and VASP's mean charges of an element differed by 0.01 e in the median, and by about 0.3 e at most, in perchlorates, where our DFT code's match a calculation with all the electrons."}, "notes": ["A Bader charge is not an oxidation state: in a salt it's usually smaller, and in an alloy it also counts how the atoms share the space.", "Our own script averages the atoms' charges, and gives any maximum of the density on a bond between two like atoms of a non-metal or metalloid to those atoms.", "The values leave out spin–orbit coupling.", "The remaining notes are on the crystal's structure and ground state.", "The gap of a halide in r²SCAN+rVV10 is typically 25 to 35% too narrow, by our tests."], "structure": {"cell": {"a": 6.536, "b": 15.617, "c": 6.69, "beta": 110.62}, "sites": [["Hg", "4g", 0, 0.3068, 0], ["In", "4h", 0, 0.3326, 0.5], ["Zr", "2c", 0, 0, 0.5], ["Cl", "4i", 0.4008, 0, 0.7033], ["Cl", "8j", 0.0487, 0.1126, 0.2639]], "relaxed_in": "r²SCAN+rVV10", "starting_structure": "a calculated one from the Alexandria database"}, "values": {"mean_charges_e": {"Hg": 0.03, "In": 0.79, "Zr": 2.42, "Cl": -0.68}, "mean_basin_volumes_Å3": {"Hg": 36.0, "In": 28.9, "Zr": 11.6, "Cl": 29.4}}, "ground_state": {"method": "r²SCAN+rVV10", "program": "our DFT code", "energy_above_hull_meV_per_atom": 69, "magnetic_order": "none"}, "run_times": {"this_property": ["Our DFT code, r²SCAN+rVV10 single point with Bader charges (11 atoms, 120 k-points): 12 s on 16 vCPUs (Intel Xeon)."]}}